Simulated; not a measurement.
{"formula": "LaY3Sc4O12", "space_group": "Pm", "property": "Seebeck coefficient against doping and temperature", "of": {"carriers": "electrons"}, "method": {"name": "Boltzmann equation at a constant relaxation time, on HSE06's bands with spin–orbit coupling, as our own script fitted them to its levels and r²SCAN's", "program": "The DFT code and BoltzTraP2 26.3.1", "known_error": "In our only tests with gaps over 1 eV in r²SCAN, on three oxides and TiCoSb, whose gaps reach 2.2 eV, it fell short of all 14 measured coefficients, typically by a third."}, "notes": ["BoltzTraP2 interpolated the bands from 176 k-points that symmetry leaves distinct, and misses further points near the edges by about 1 meV.", "Each mass is that of one parabolic band with as many electrons and the same conductivity or Seebeck coefficient.", "The values without an axis are for grains of all orientations side by side. In so low a symmetry the axes are the conductivity's principal ones, which are found anew at each doping and temperature.", "While one sign of carrier conducts, the coefficient depends on how the relaxation time changes with energy, and not on its length. The second set of values has scattering in proportion to the density of states, which in doped crystals missed measurements by more, nearly always falling short, and sometimes had the wrong sign.", "Doping only moves the Fermi level in the static crystal's bands, which is crude at 10²¹ per cm³. Phonon drag and polarons are left out, and whether the crystal can be so doped or so heated isn't calculated.", "The remaining notes are on the crystal's structure and ground state.", "The gap in r²SCAN is typically 20 to 30% too narrow, by our tests."], "caution": "Some of these results are doubtful; see the notes after them.", "structure": {"cell": {"a": 5.485, "b": 7.959, "c": 5.741, "beta": 90.03}, "sites": [["La", "1a", -0.0026, 0, -0.0031], ["Y", "1a", 0.4645, 0, 0.5071], ["Y", "1b", 0.5029, 0.5, 0.3874], ["Y", "1b", 0.9655, 0.5, 0.8802], ["Sc", "2c", 0.4833, 0.255, 0.9462], ["Sc", "2c", 0.9872, 0.2538, 0.4437], ["O", "1a", 0.5825, 0, 0.8931], ["O", "1a", 0.8588, 0, 0.4116], ["O", "1b", 0.115, 0.5, 0.5], ["O", "1b", 0.3539, 0.5, 0.0059], ["O", "2c", 0.1847, 0.1944, 0.7431], ["O", "2c", 0.3008, 0.1888, 0.2579], ["O", "2c", 0.6844, 0.3206, 0.645], ["O", "2c", 0.7941, 0.3178, 0.139]], "relaxed_in": "r²SCAN", "starting_structure": "a calculated one from the Materials Project"}, "values": {"net_doping_per_cm3": [1e+18, 1e+19, 1e+20, 1e+21], "seebeck_coefficient_microvolt_per_K": {"300 K": [-638, -440, -245, -85], "600 K": [-729, -531, -334, -153], "900 K": [-786, -587, -390, -201]}, "seebeck_coefficient_with_scattering_by_density_of_states_microvolt_per_K": {"300 K": [-594, -396, -201, -25], "600 K": [-668, -470, -272, -84], "900 K": [-721, -523, -325, -133]}, "seebeck_coefficient_by_axis_microvolt_per_K": {"best conducting": {"300 K": [-639, -441, -246, -90], "600 K": [-731, -532, -336, -153], "900 K": [-784, -586, -388, -198]}, "second": {"300 K": [-633, -435, -240, -76], "600 K": [-716, -517, -320, -135], "900 K": [-763, -565, -367, -175]}, "third": {"300 K": [-658, -459, -263, -94], "600 K": [-766, -568, -372, -197], "900 K": [-842, -644, -447, -260]}}, "conductivity_over_relaxation_time_1e18_per_ohm_m_s": {"300 K": [0.013, 0.13, 1.3, 10], "600 K": [0.0096, 0.096, 0.94, 7.8], "900 K": [0.007, 0.07, 0.69, 6.1]}, "conductivity_over_relaxation_time_by_axis_1e18_per_ohm_m_s": {"best conducting": {"300 K": [0.018, 0.18, 1.8, 15], "600 K": [0.014, 0.14, 1.3, 11], "900 K": [0.01, 0.1, 0.98, 8.7]}, "second": {"300 K": [0.017, 0.17, 1.6, 12], "600 K": [0.011, 0.11, 1.1, 8.8], "900 K": [0.0076, 0.076, 0.75, 6.3]}, "third": {"300 K": [0.004, 0.04, 0.41, 3.7], "600 K": [0.0036, 0.036, 0.36, 3.3], "900 K": [0.0033, 0.033, 0.33, 3.1]}}, "fermi_level_above_the_conduction_band_bottom_eV": {"300 K": [-0.13, -0.07, -0.01, 0.09], "600 K": [-0.33, -0.21, -0.08, 0.06], "900 K": [-0.55, -0.37, -0.19, 0.0]}, "conductivity_mass_in_electron_masses": {"300 K": [2.2, 2.2, 2.2, 2.7], "600 K": [2.9, 2.9, 3.0, 3.6], "900 K": [4.0, 4.1, 4.1, 4.6]}, "seebeck_mass_in_electron_masses": {"300 K": [3.1, 3.1, 3.0, 3.0], "600 K": [3.1, 3.1, 3.1, 3.1], "900 K": [3.2, 3.2, 3.2, 3.2]}, "highest_power_factor_over_relaxation_time_1e10_W_per_m_K2_s": {"300 K": 9.3, "600 K": 19, "900 K": 24}, "doping_at_that_power_factor_per_cm3": {"300 K": 3e+20, "600 K": 8e+20, "900 K": 1e+21}, "seebeck_coefficient_at_that_power_factor_microvolt_per_K": {"300 K": -155, "600 K": -169, "900 K": -201}, "gap_of_these_bands_eV": 6.13}, "ground_state": {"method": "r²SCAN", "program": "dft", "energy_above_hull_meV_per_atom": 20, "magnetic_order": "none"}, "notes_on_the_results": {"notes": ["The bands are r²SCAN's, corrected by a fit to HSE06's own levels at 52 k-points. Near the edges the fit misses a point that is left out of it by about 9 meV, on average.", "The bands have a gap of 6.13 eV, against a gap of 4.84 eV in r²SCAN with spin–orbit coupling. HSE06 places f bands only roughly, so these results would be unreliable if the narrow f bands of La lay near a band edge, which this calculation doesn't tell.", "Within 0.3 eV of their bottom, the conduction bands have minima at Γ (one valley), at a point near k = (0.26, 0, 0.01) (2 valleys, 0.19 eV higher) and at Γ (one valley, 0.23 eV higher). Here k is in the reciprocal axes of the conventional cell. Valleys with a barrier of under 15 meV between them count as one.", "The highest power factor is sought among the dopings of 10¹⁷ to 10²¹ per cm³ that give the coefficient the carriers' own sign, and leave the Fermi level within 0.5 eV of the gap. At 900 K it is still rising at one of those limits."]}, "run_times": {"this_property": ["r²SCAN+SOC single point with band energies, 7 runs (20 atoms, 36 k-points): from 14 s (bands at 12 k-points) to 87 s (bands at 51 k-points) on 16 vCPUs, summing to 5.8 min.", "Gaussian-process model of a hybrid's correction to the bands, 4 runs: 2 to 3 s each on 4 vCPUs (AMD EPYC), summing to 10 s.", "HSE06+SOC single point with band energies, 6 runs (20 atoms, 3×3×3 k-mesh, light settings): from 64 s to 4.4 min (both of those: bands at 6 k-points) on 32 vCPUs, summing to 16 min.", "BoltzTraP2, band interpolation and Boltzmann transport (20 atoms, 46 bands, 176 irreducible k-points): 14 s on 4 vCPUs (AMD EPYC).", "BoltzTraP2, band interpolation and search for valleys (20 atoms, 46 bands, 176 irreducible k-points): 5 s on 4 vCPUs (AMD EPYC).", "Together these used 9.8 vCPU-hours."]}}